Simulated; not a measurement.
{"formula": "Sc6P5", "space_group": "C2/m", "property": "orbital make-up of the electronic states", "method": {"name": "r²SCAN, with Löwdin's projections of the states", "program": "our DFT code", "known_error": "In our tests on 61 crystals, our DFT code and VASP agreed within 0.05 eV on a centre and 1 point on a share nine times in ten, but another choice of orbitals often changes a share by 10 to 60% of itself, and typically moves a centre by 0.1 eV, or by 0.3 for an early metal's d and 0.7 for a metal's p."}, "notes": ["Our DFT code projects the states on free atoms' orbitals, made orthogonal by Löwdin's method, and our own script averages over energy, so counts and shares are approximate.", "A shell's centre is the mean energy of the middle 80% of its filled states, over all its element's atoms, and its marks are the means around their 10% and 90% points. Its count includes its share of the bonds, so a formally empty shell has one too.", "Energies are from the Fermi level, and states are counted down to −17 eV. A shell may have gaps between its marks, so its centre is a mean and needn't be a level. Weight in a distant band can pull a mark far out, and the centre too.", "Densities of states are of both spins, and are converged to about 5%, except beside narrow peaks and in dips. Those at the Fermi level are averaged over about 0.1 eV, so beside a steep edge they take in its tail.", "The rest of the states lies in shells that aren't named, such as most elements' outer s, or in no orbital, as between the atoms. Most metals' empty p shells aren't projected on, so their neighbours' counts and shares take in part of that weight.", "The d shell of Sc is wide enough to take in part of the neighbours' states, so its weight in the filled states and at the Fermi level can be too high."], "structure": {"cell": {"a": 6.472, "b": 11.185, "c": 6.472, "beta": 109.42}, "sites": [["Sc", "4i", 0.2421, 0, 0.7559], ["Sc", "8j", 0.2436, 0.1714, 0.2462], ["P", "2a", 0, 0, 0], ["P", "4g", 0, 0.3355, 0], ["P", "4h", 0, 0.167, 0.5]], "relaxed_in": "r²SCAN", "starting_structure": "a calculated one from the Alexandria database"}, "values": {"filled_shells": {"Sc 3d": {"electrons_per_atom": 1.8, "centre_eV": -2.55, "lower_mark_eV": null, "upper_mark_eV": -0.3}, "P 3p": {"electrons_per_atom": 4.1, "centre_eV": -3.07, "lower_mark_eV": -4.5, "upper_mark_eV": -1.8}}, "states_at_the_fermi_level_per_eV_per_atom": 0.25, "mean_states_per_eV_per_atom_in_ranges_from_the_fermi_level": {"−1.5 to 0 eV": 0.21, "−0.3 to 0 eV": 0.28, "0 to 0.3 eV": 0.31, "0 to 1.5 eV": 0.48}, "shares_at_the_fermi_level_percent": {"Sc 3d": 85, "P 3p": 7, "the rest": 8}, "states_at_the_fermi_level_per_eV_per_atom_of_its_element": {"Sc 3d": 0.4, "P 3p": 0.038}}, "ground_state": {"method": "r²SCAN", "program": "our DFT code", "energy_above_hull_meV_per_atom": 24, "magnetic_order": "none"}, "notes_on_the_results": {"notes": ["Part of Sc 3d lies far down, among the s bands, which pull its lower mark down to −7.3 eV, so that isn't given as a value.", "Within 1.5 eV of the Fermi level the density of states, per eV and atom and averaged over about 0.1 eV, is highest (0.82) at −0.35 eV. It stays above half of that from −0.47 to −0.23 eV. Unaveraged, it is under 0.002, as in a gap or a very light band, from about −1.04 to −0.74 eV."]}, "run_times": {"this_property": ["Our DFT code, r²SCAN single point with density of states (11 atoms, 294 k-points, 1,584-point k-mesh for the density of states): 37 s on 16 vCPUs (AMD EPYC)."]}}